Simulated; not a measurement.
{"material": "amorphous SiO₂/largely crystalline HfO₂ with an oxide layer of 75% Ta and 25% Ce", "family": "dipole layers between amorphous silica and largely crystalline hafnia", "design": {"dopant": "Ce", "codopant": "Ta", "share": 75}, "added_cations_1e14_per_cm2": {"Ce": 1.81, "Ta": 5.44}, "method": "Learned potentials made this structure. NEP89 quenched the two films, and PET-MAD relaxed them, and then, with every mass set to 25 u, melted the middle of the stack at 5000 K, held it at 3200 K for 4.5 ps, cooled it to 1400 K in 9 ps and then to 100 K, and relaxed it. r²SCAN at 500 eV (PAW, Γ point, dipole correction) then relaxed it for up to 12 steps, towards 0.12 eV/Å. Atoms tagged 0 stayed where the potentials put them, and those tagged 2 moved as one body. The undoped stacks' and crystalline oxides' values were calculated beforehand in the DFT code, with the same PAW files. A threshold shift is the vacuum step of a blank, which is the same stack with a layer of HfO₂, less this stack's.", "check_against_measurements": "This method missed its check: for six elements, differences between mean shifts were 0.32 V off, where 0.25 was allowed and predicting no change gives 0.44. That supports a large change's direction, and not its size. The other quantities are unchecked. No measured shift was compared for Ce.", "limits": "There is no silicon channel, gate metal or fixed charge, and the layer was put at the interface by hand. The potentials have no explicit long-range electrostatics. PET-MAD's energies favour large dipoles more than r²SCAN's do, so it probably exaggerates differences between layers. The slab's free faces can set its gap. The melt's height is fixed by an assumed volume for each oxide, which the added thickness mostly repeats.", "note": "This is one small glass. Its step scatters from glass to glass by 0.6 to 1.2 V, depending on the layer, so only the mean of many is a prediction. A state's shares are as the DFT code divides it among the atoms, and another division would give other shares.", "zero_of_the_shifts": "The blank only adds HfO₂ to HfO₂, which should shift nothing, yet its vacuum step lies 0.26 ± 0.05 V from that of the stack with no layer, for an unknown cause. So the zero of these shifts is unsure by about that much, and those from the blank were mostly more negative than the measured ones.", "threshold_shift_of_all_cells_V": {"mean": -0.377, "standard_error": 0.063, "cells": 125, "mean_from_the_stack_with_no_layer": -0.113}, "r2SCAN": {"vacuum_step_hafnia_less_silica_eV": -0.952, "slab_gap_eV": 1.225, "highest_filled_state_shares": {"Si": 0.0, "O": 0.95, "Hf": 0.05, "Ce": 0.0, "Ta": 0.0}, "lowest_empty_state_shares": {"Si": 0.0, "O": 0.04, "Hf": 0.01, "Ce": 0.95, "Ta": 0.0}, "threshold_shift_V": -0.556, "largest_force_left_eV_per_angstrom": 0.109, "dopants": {"Ce": {"effective_coordination_number": 5.86, "oxygen_bond_angstrom": 2.288, "share_of_its_oxygens_on_Si": 0.17, "share_of_its_oxygens_on_Hf": 0.67}, "Ta": {"effective_coordination_number": 5.05, "oxygen_bond_angstrom": 1.94, "share_of_its_oxygens_on_Si": 0.31, "share_of_its_oxygens_on_Hf": 0.48}}, "Si_O_Si_bridges": 42, "oxygens_on_one_Si": 12, "O_O_bonds": 0}, "structure_from_the_learned_potentials": {"cell_angstrom": [10.5, 10.5, 30.0], "elements": "Si O O O O O O Si O Si O O Si O Si Si O O O O O O O Si O Si Si Si O Si O O Si O Si O O O Si Si O O O O O O Si Si O O O O O O Si Si O O O O O Si Si O O O O Si O Si O Si O Hf Hf O Hf Hf Hf O O Hf Hf O O Hf Hf O Hf O O O O O O O Hf O Hf Hf O O O Hf O O O O O O Hf O O Hf O O O Hf O O O Hf O O O Hf O Hf O O O O O O O Hf Hf O Hf Hf O O O O Ce O O Ta Ta O Ta O Ta O O Ta O O O O O O Ta O O O O O Ce O O", "tags": "000101010101000101100110101010011100000101101001111000110010110010111110122221212221221211212122211112212211221111111222222112211121212112212111111111111111111111111111111", "positions_angstrom": [[4.192, 7.309, 6.347], [10.113, 2.678, 7.023], [5.676, 0.878, 5.225], [2.77, 3.258, 13.148], [7.445, 2.252, 6.73], [2.438, 5.394, 10.712], [2.158, 2.069, 6.501], [5.01, 8.498, 11.959], [2.629, 6.923, 6.119], [2.542, 10.138, 14.735], [1.363, 6.406, 8.448], [3.866, 3.406, 10.011], [7.486, 5.762, 8.681], [6.693, 7.176, 8.568], [5.198, 10.013, 6.044], [8.088, 0.364, 9.784], [8.448, 8.192, 6.48], [7.738, 4.844, 9.968], [8.59, 5.768, 12.039], [10.499, 6.681, 6.08], [5.989, 3.708, 5.357], [4.631, 1.766, 11.893], [10.277, 7.454, 13.252], [3.377, 1.341, 7.297], [6.088, 7.551, 12.727], [1.363, 6.176, 6.82], [7.03, 7.931, 13.994], [5.959, 2.256, 6.107], [1.047, 7.444, 10.918], [1.162, 3.162, 7.183], [6.44, 9.789, 7.065], [9.056, 3.136, 11.546], [1.146, 6.082, 10.02], [9.037, 0.44, 11.084], [8.837, 1.728, 7.328], [5.156, 6.067, 5.988], [8.263, 9.516, 8.883], [6.666, 4.734, 7.727], [5.213, 7.354, 9.185], [8.811, 1.655, 12.143], [4.788, 8.552, 5.441], [7.228, 1.492, 12.659], [4.85, 5.895, 9.807], [4.737, 2.256, 7.207], [6.554, 0.627, 10.303], [1.644, 3.34, 8.739], [6.424, 5.077, 6.133], [5.958, 0.863, 11.813], [8.01, 6.662, 14.346], [2.93, 0.754, 13.652], [0.366, 3.64, 16.002], [8.926, 6.031, 7.998], [8.643, 1.626, 8.935], [3.774, 10.405, 6.713], [3.103, 1.838, 12.468], [8.995, 4.651, 10.96], [4.245, 7.67, 7.944], [7.83, 5.786, 5.632], [5.186, 8.45, 10.346], [1.404, 4.589, 6.496], [4.817, 0.884, 16.896], [9.265, 6.225, 13.408], [8.938, 6.659, 6.487], [8.978, 0.225, 6.715], [9.694, 10.028, 15.927], [2.813, 1.052, 8.794], [10.396, 5.075, 10.276], [2.593, 2.407, 9.714], [2.124, 1.784, 11.151], [3.964, 4.883, 10.696], [10.146, 4.967, 13.89], [8.029, 9.513, 7.273], [3.65, 9.538, 18.394], [9.524, 1.566, 24.348], [4.277, 9.399, 23.247], [0.778, 7.96, 24.772], [6.026, 1.564, 24.349], [2.897, 8.334, 16.941], [9.524, 6.815, 24.347], [6.668, 7.003, 20.29], [2.526, 8.283, 22.955], [7.774, 9.402, 23.251], [2.526, 6.812, 24.344], [10.08, 1.721, 17.615], [0.772, 5.52, 24.714], [0.776, 4.149, 23.246], [0.441, 6.449, 18.117], [7.77, 5.522, 24.721], [2.529, 9.453, 20.291], [7.803, 4.625, 16.37], [7.777, 2.714, 24.774], [8.395, 2.24, 15.427], [6.026, 3.035, 22.959], [0.684, 9.703, 21.125], [7.777, 7.964, 24.775], [4.275, 7.961, 24.773], [7.774, 4.152, 23.249], [2.779, 4.336, 15.477], [0.308, 10.401, 17.609], [9.445, 0.401, 20.691], [7.728, 4.257, 20.993], [2.526, 3.032, 22.954], [4.274, 2.711, 24.773], [6.621, 6.16, 16.633], [7.771, 0.273, 24.723], [9.514, 0.313, 22.764], [4.352, 9.609, 21.145], [1.539, 9.145, 13.926], [0.778, 2.711, 24.772], [2.521, 0.308, 22.762], [2.513, 5.61, 20.668], [6.478, 9.755, 19.081], [2.128, 5.289, 18.691], [3.683, 5.151, 17.216], [10.104, 2.192, 20.326], [9.368, 9.828, 18.964], [1.771, 0.548, 19.021], [0.776, 9.399, 23.246], [9.524, 8.287, 22.959], [6.021, 0.312, 22.763], [0.772, 0.27, 24.716], [4.276, 4.15, 23.246], [2.522, 5.558, 22.762], [9.817, 4.485, 18.42], [2.119, 6.113, 13.705], [6.026, 6.812, 24.348], [6.02, 5.561, 22.761], [6.11, 5.208, 20.312], [9.628, 6.91, 19.512], [2.415, 7.491, 20.21], [4.276, 0.27, 24.719], [5.736, 5.13, 18.276], [6.027, 8.285, 22.96], [4.254, 4.679, 20.942], [9.513, 5.562, 22.762], [9.615, 4.024, 20.332], [8.072, 8.162, 19.502], [9.525, 3.036, 22.959], [2.526, 1.563, 24.346], [3.524, 1.339, 18.289], [4.275, 5.519, 24.718], [7.843, 9.445, 21.159], [0.861, 4.559, 21.107], [4.497, 7.173, 17.332], [6.194, 2.602, 16.369], [7.528, 2.576, 17.893], [5.093, 5.212, 15.567], [9.203, 3.216, 16.941], [0.97, 5.223, 15.237], [9.667, 1.197, 13.421], [8.564, 0.33, 14.771], [10.231, 6.219, 16.298], [1.646, 7.645, 12.75], [6.92, 0.296, 15.772], [3.746, 9.177, 15.308], [6.065, 0.289, 20.624], [7.531, 1.39, 20.692], [6.173, 7.874, 15.359], [4.573, 4.94, 12.218], [1.056, 8.419, 17.893], [2.153, 6.472, 16.479], [4.768, 1.419, 19.829], [4.121, 4.324, 13.993], [7.893, 9.285, 13.797], [3.834, 3.201, 17.702], [3.479, 8.125, 12.288], [5.208, 2.919, 14.328], [7.449, 7.711, 17.631], [5.829, 9.401, 17.008], [1.914, 0.044, 16.207], [5.445, 9.971, 12.444]]}, "structure_after_r2SCAN": {"cell_angstrom": [10.5, 10.5, 30.0], "elements": "Si O O O O O O Si O Si O O Si O Si Si O O O O O O O Si O Si Si Si O Si O O Si O Si O O O Si Si O O O O O O Si Si O O O O O O Si Si O O O O O Si Si O O O O Si O Si O Si O Hf Hf O Hf Hf Hf O O Hf Hf O O Hf Hf O Hf O O O O O O O Hf O Hf Hf O O O Hf O O O O O O Hf O O Hf O O O Hf O O O Hf O O O Hf O Hf O O O O O O O Hf Hf O Hf Hf O O O O Ce O O Ta Ta O Ta O Ta O O Ta O O O O O O Ta O O O O O Ce O O", "tags": "000101010101000101100110101010011100000101101001111000110010110010111110122221212221221211212122211112212211221111111222222112211121212112212111111111111111111111111111111", "positions_angstrom": [[4.192, 7.309, 6.347], [10.113, 2.678, 7.023], [5.676, 0.878, 5.225], [2.776, 3.345, 13.226], [7.445, 2.252, 6.73], [2.412, 5.39, 10.726], [2.158, 2.069, 6.501], [5.042, 8.544, 11.975], [2.629, 6.923, 6.119], [2.515, 10.22, 14.766], [1.363, 6.406, 8.448], [3.873, 3.428, 10.018], [7.486, 5.762, 8.681], [6.693, 7.176, 8.568], [5.198, 10.013, 6.044], [8.081, 0.371, 9.789], [8.448, 8.192, 6.48], [7.735, 4.886, 9.992], [8.515, 5.681, 12.162], [10.499, 6.681, 6.08], [5.989, 3.708, 5.357], [4.638, 1.855, 11.953], [10.272, 7.479, 13.141], [3.377, 1.341, 7.297], [6.13, 7.663, 12.803], [1.363, 6.176, 6.82], [7.061, 8.08, 14.073], [5.959, 2.256, 6.107], [1.134, 7.538, 10.873], [1.162, 3.162, 7.183], [6.44, 9.789, 7.065], [9.101, 3.141, 11.498], [1.156, 6.141, 10.033], [9.014, 0.441, 11.107], [8.837, 1.728, 7.328], [5.156, 6.067, 5.988], [8.263, 9.516, 8.883], [6.666, 4.734, 7.727], [5.213, 7.354, 9.185], [8.808, 1.687, 12.138], [4.788, 8.552, 5.441], [7.22, 1.577, 12.647], [4.832, 5.902, 9.804], [4.737, 2.256, 7.207], [6.548, 0.676, 10.303], [1.644, 3.34, 8.739], [6.424, 5.077, 6.133], [5.951, 0.936, 11.812], [8.052, 6.821, 14.399], [2.894, 0.848, 13.694], [0.405, 3.877, 16.228], [8.926, 6.031, 7.998], [8.643, 1.626, 8.935], [3.774, 10.405, 6.713], [3.105, 1.936, 12.516], [8.981, 4.682, 10.996], [4.245, 7.67, 7.944], [7.83, 5.786, 5.632], [5.219, 8.442, 10.363], [1.404, 4.589, 6.496], [4.802, 1.116, 17.016], [9.248, 6.284, 13.445], [8.938, 6.659, 6.487], [8.978, 0.225, 6.715], [9.588, 10.229, 16.072], [2.813, 1.052, 8.794], [10.364, 5.205, 10.346], [2.605, 2.421, 9.717], [2.143, 1.855, 11.183], [3.949, 4.909, 10.714], [10.134, 5.076, 14.036], [8.029, 9.513, 7.273], [3.631, 9.763, 18.486], [9.482, 1.904, 24.484], [4.234, 9.737, 23.383], [0.735, 8.298, 24.908], [5.983, 1.902, 24.485], [2.843, 8.566, 17.048], [9.482, 7.153, 24.483], [6.614, 7.302, 20.42], [2.484, 8.621, 23.091], [7.732, 9.74, 23.386], [2.483, 7.15, 24.48], [10.052, 1.922, 17.734], [0.729, 5.858, 24.85], [0.733, 4.487, 23.382], [0.389, 6.649, 18.223], [7.728, 5.86, 24.857], [2.505, 9.72, 20.416], [7.764, 4.817, 16.518], [7.734, 3.052, 24.91], [8.436, 2.446, 15.526], [5.983, 3.373, 23.095], [0.665, 10.011, 21.25], [7.734, 8.301, 24.911], [4.232, 8.298, 24.909], [7.731, 4.49, 23.384], [2.778, 4.53, 15.552], [0.263, 10.59, 17.722], [9.42, 0.665, 20.828], [7.678, 4.563, 21.129], [2.483, 3.37, 23.09], [4.231, 3.049, 24.909], [6.575, 6.373, 16.756], [7.728, 0.611, 24.859], [9.471, 0.651, 22.899], [4.323, 9.916, 21.267], [1.551, 9.199, 13.945], [0.735, 3.049, 24.908], [2.478, 0.646, 22.898], [2.468, 5.885, 20.81], [6.437, 10.039, 19.169], [2.12, 5.57, 18.811], [3.663, 5.382, 17.311], [10.092, 2.445, 20.459], [9.345, 10.068, 19.096], [1.753, 0.776, 19.075], [0.733, 9.737, 23.382], [9.481, 8.625, 23.095], [5.978, 0.65, 22.899], [0.729, 0.608, 24.852], [4.233, 4.488, 23.382], [2.479, 5.896, 22.897], [9.752, 4.687, 18.577], [2.102, 6.218, 13.741], [5.983, 7.15, 24.484], [5.977, 5.899, 22.897], [6.06, 5.509, 20.473], [9.554, 7.167, 19.573], [2.416, 7.769, 20.38], [4.233, 0.607, 24.854], [5.682, 5.411, 18.419], [5.984, 8.623, 23.095], [4.211, 4.977, 21.096], [9.47, 5.9, 22.898], [9.568, 4.266, 20.5], [8.016, 8.443, 19.612], [9.482, 3.374, 23.095], [2.483, 1.901, 24.482], [3.525, 1.59, 18.412], [4.232, 5.856, 24.853], [7.791, 9.736, 21.278], [0.806, 4.861, 21.233], [4.487, 7.42, 17.379], [6.187, 2.828, 16.436], [7.502, 2.745, 17.98], [5.099, 5.354, 15.673], [9.189, 3.425, 17.075], [0.962, 5.415, 15.349], [9.639, 1.294, 13.453], [8.524, 0.532, 14.854], [10.215, 6.446, 16.389], [1.66, 7.724, 12.737], [6.834, 0.526, 15.772], [3.758, 9.348, 15.396], [6.048, 0.566, 20.747], [7.504, 1.676, 20.802], [6.204, 8.049, 15.442], [4.542, 5.004, 12.243], [1.021, 8.612, 18.031], [2.139, 6.684, 16.552], [4.746, 1.698, 19.948], [4.09, 4.474, 14.057], [7.896, 9.451, 13.888], [3.833, 3.438, 17.788], [3.518, 8.163, 12.322], [5.188, 3.082, 14.411], [7.375, 7.96, 17.748], [5.805, 9.624, 17.086], [1.829, 0.076, 16.23], [5.43, 10.043, 12.42]]}, "run_times": ["melt and quench of 2 cells with the learned potential PET-MAD, 64 runs (171 atoms): 2,213 to 5,624 s each on 4 vCPUs (AMD EPYC, Intel Xeon).", "r²SCAN relaxation, 128 runs (171 atoms): 453 to 12,162 s each on 16 vCPUs (AMD EPYC, Intel Xeon).", "HSE06 single point, 4 runs (171 atoms): 829 to 1,451 s each on 16 vCPUs (Intel Xeon)."]}